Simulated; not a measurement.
{"formula": "Sc4C3", "space_group": "I-43d", "property": "Seebeck coefficient against doping and temperature", "of": {"carriers": "electrons"}, "method": {"name": "Boltzmann equation at a constant relaxation time, on r²SCAN's bands with spin–orbit coupling", "program": "The DFT code and BoltzTraP2 26.3.1", "known_error": "In our tests on 18 doped crystals with gaps under 1 eV in r²SCAN, it missed 76 measured coefficients by 24 μV/K in the median, and nine in ten by under 100."}, "notes": ["BoltzTraP2 interpolated the bands from 87 k-points that symmetry leaves distinct, and misses further points near the edges by about 3 meV.", "The undoped values hang on the gap, and the coefficient above all on the assumption that electrons and holes have the same relaxation time. At 300 K they hold only for a perfect crystal, since a real one's defects can outnumber so few carriers. At 300 K the coefficient can be tens of μV/K off, since the sums count no state over 18 kT from the Fermi level.", "Each mass is that of one parabolic band with as many electrons and the same conductivity or Seebeck coefficient. Those are of the electrons alone, and count the undoped crystal's own among them.", "While one sign of carrier conducts, the coefficient depends on how the relaxation time changes with energy, and not on its length. The second set of values has scattering in proportion to the density of states, which in doped crystals missed measurements by more, nearly always falling short, and sometimes had the wrong sign.", "Doping only moves the Fermi level in the static crystal's bands, which is crude at 10²¹ per cm³. Phonon drag and polarons are left out, and whether the crystal can be so doped or so heated isn't calculated.", "The remaining notes are on the crystal's structure and ground state.", "In an intermetallic compound, boride, carbide or silicide of a transition metal, the gap in r²SCAN can be too wide as well as too narrow."], "caution": "Some of these results are doubtful; see the notes after them.", "structure": {"cell": {"a": 7.203}, "sites": [["Sc", "16c", 0.0491, 0.0491, 0.0491], ["C", "12a", 0.375, 0, 0.25]], "relaxed_in": "r²SCAN", "starting_structure": "a calculated one from the Materials Project"}, "values": {"net_doping_per_cm3": [1e+18, 1e+19, 1e+20, 1e+21], "seebeck_coefficient_microvolt_per_K": {"300 K": [-482, -288, -126, -60], "600 K": [-478, -430, -249, -131], "900 K": [234, -167, -347, -195]}, "seebeck_coefficient_with_scattering_by_density_of_states_microvolt_per_K": {"300 K": [-404, -212, -53, 36], "600 K": [-176, -324, -142, 2], "900 K": [340, 199, -200, -54]}, "conductivity_over_relaxation_time_1e18_per_ohm_m_s": {"300 K": [0.074, 0.72, 5.7, 25], "600 K": [0.045, 0.38, 3.4, 20], "900 K": [0.4, 0.35, 2.0, 15]}, "undoped_seebeck_coefficient_microvolt_per_K": {"300 K": 257, "600 K": 282, "900 K": 268}, "undoped_seebeck_coefficient_with_scattering_by_density_of_states_microvolt_per_K": {"300 K": 668, "600 K": 458, "900 K": 340}, "undoped_conductivity_over_relaxation_time_1e18_per_ohm_m_s": {"300 K": 3.7e-05, "600 K": 0.032, "900 K": 0.44}, "undoped_carriers_of_each_sign_per_cm3": {"300 K": 180000000000000.0, "600 K": 2e+17, "900 K": 3.5e+18}, "fermi_level_above_the_conduction_band_bottom_eV": {"300 K": [-0.08, -0.02, 0.06, 0.2], "600 K": [-0.25, -0.13, 0.0, 0.15], "900 K": [-0.36, -0.28, -0.11, 0.08]}, "conductivity_mass_in_electron_masses": {"300 K": [0.38, 0.39, 0.49, 1.1], "600 K": [0.72, 0.73, 0.82, 1.4], "900 K": [1.4, 1.4, 1.4, 1.9]}, "seebeck_mass_in_electron_masses": {"300 K": [0.91, 0.93, 1.0, 2.0], "600 K": [1.4, 1.4, 1.6, 2.5], "900 K": [2.3, 2.3, 2.4, 3.1]}, "highest_power_factor_over_relaxation_time_1e10_W_per_m_K2_s": {"300 K": 9.2, "600 K": 34, "900 K": 56}, "doping_at_that_power_factor_per_cm3": {"300 K": 7e+19, "600 K": 1e+21, "900 K": 1e+21}, "seebeck_coefficient_at_that_power_factor_microvolt_per_K": {"300 K": -144, "600 K": -131, "900 K": -195}, "gap_of_these_bands_eV": 0.58}, "ground_state": {"method": "r²SCAN", "program": "dft", "energy_above_hull_meV_per_atom": 0, "magnetic_order": "none"}, "notes_on_the_results": {"notes": ["The undoped crystal's own electrons and holes change the coefficient by 10 μV/K or more up to 10¹⁸ per cm³ at 600 K and up to 10¹⁹ at 900 K, and the second set's often at heavier doping and lower temperature too. Those values, of which some even have their sign reversed, hang on the gap, and on giving electrons and holes the same relaxation time. r²SCAN usually makes a gap too narrow. HSE06 gives these bands a gap of 1.01 eV.", "The bands have a gap of 0.58 eV, against a gap of 0.58 eV without spin–orbit coupling.", "Within 0.3 eV of their bottom, the conduction bands have minima at Γ (one valley, shared by 2 bands) and at H (one valley, shared by 5 bands of one spin, 0.29 eV higher). Valleys with a barrier of under 15 meV between them count as one. Where the coupling parts the spins, a valley that is named for a point may lie beside it.", "The highest power factor is sought among the dopings of 10¹⁷ to 10²¹ per cm³ that give the coefficient the carriers' own sign, and leave the Fermi level within 0.5 eV of the gap. At 600 and 900 K it is still rising at one of those limits."]}, "run_times": {"this_property": ["r²SCAN+SOC single point with band energies, 4 runs (14 atoms, 5×5×5 k-mesh): from 23 s (bands at 16 k-points) to 38 s (bands at 27 k-points) on 16 vCPUs (AMD EPYC), summing to 2.0 min.", "BoltzTraP2, band interpolation and Boltzmann transport (14 atoms, 18 bands, 87 irreducible k-points): 8 s on 4 vCPUs (Intel Xeon).", "BoltzTraP2, band interpolation and search for valleys (14 atoms, 18 bands, 87 irreducible k-points): 11 s on 4 vCPUs (Intel Xeon).", "Together these used 34 vCPU-minutes."]}}